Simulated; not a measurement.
{"formula": "CdInPSe", "space_group": "R3m", "property": "point defect", "of": {"defect": "Se vacancy"}, "method": {"name": "r²SCAN+rVV10 supercell at one k-point, searched from several starting structures in PBEsol, corrected for its size, and set against HSE06's band edges", "program": "VASP 6.6.1, with our DFT code for the band edges and the permittivity, and pydefect 0.10.1 for the correction", "known_error": "Seven anion vacancies' levels were 0.6 eV from measured ones on average; formation energies were 0.5 eV off for Schottky and Frenkel pairs, nearly all in halides, and a like calculation of neutral oxygen vacancies was 0.8 eV off."}, "notes": ["Charges from +2 to −2 were calculated, in a supercell of 48 atoms whose images lie 11.2 Å apart. There, at one mean-value k-point, away from Γ, VASP relaxed 13 defect structures with PBEsol, and then, with r²SCAN+rVV10, the best at each charge that the defect held. A relaxation stops, often at its first step in the second functional, once it is predicted to gain under 4 meV more in the first or 8 meV in the second, and that gain is counted. One that runs out of steps may have up to 50 meV left. The size correction (after Kumagai and Oba) uses a static permittivity of 11.3 to 11.4 by axis."], "caution": "The crystal's structure or ground state is in some doubt; see the notes after the results.", "values": {"host_band_gap_eV": 1.36, "stable_charges": [2, 0], "transition_levels": [{"charges": "+2/0", "above_valence_band_eV": 0.62, "below_conduction_band_eV": 0.74}], "formation_energy_with_fermi_level_at_valence_band_top_eV": {"+2": 0.15, "+1": 1.12, "0": 1.38, "-1": 3.08, "-2": 4.87}, "formation_energy_with_fermi_level_in_mid_gap_eV": 1.38, "growth_for_these_energies": {"favours_the_defect": "most", "chemical_potentials_from_elements_at_0_K_eV": {"Se": -1.45}, "in_equilibrium_with": ["the phases into which the crystal would decompose, in its place", "elemental Cd", "solid CdSe from the Materials Project"]}, "opposite_growth": {"chemical_potentials_from_elements_at_0_K_eV": {"Se": -0.71}, "in_equilibrium_with": ["the phases into which the crystal would decompose, in its place", "elemental P", "solid CdSe from the Materials Project", "solid InP from the Materials Project", "solid CdIn₂Se₄ from the Materials Project"], "adds_to_formation_energy_eV": 0.74}, "capture_of_a_carrier": {"charge_before": 1, "captures": "hole", "zero_phonon_line_eV": 0.97, "relaxation_energy_eV": 0.75, "mean_phonon_energy_meV": 12, "huang_rhys_factor": 62.4, "classical_barrier_to_nonradiative_capture_eV": 0.02, "emission_peak_if_radiative_eV": null, "emission_width_at_300_K_eV": null}}, "structure": {"cell": {"a": 4.211, "c": 20.953}, "sites": [["Cd", "3a", 0, 0, 0], ["In", "3a", 0, 0, 0.4903], ["P", "3a", 0, 0, 0.1207], ["Se", "3a", 0, 0, 0.6165]], "relaxed_in": "r²SCAN+rVV10", "starting_structure": "a calculated one, made by putting other elements into a structure from the Materials Project or the Crystallography Open Database and relaxing it with the learned potential PET-OMat"}, "ground_state": {"method": "r²SCAN+rVV10", "program": "our DFT code", "energy_above_hull_meV_per_atom": 18, "magnetic_order": "none"}, "notes_on_the_results": {"notes": ["Aligned by the mean electrostatic potential, HSE06's valence-band top lies 0.24 eV below r²SCAN+rVV10's, and its conduction-band bottom 0.17 eV above r²SCAN+rVV10's, whose gap is 0.96 eV with the supercell's settings. Unless it is said below, a deep level stays put while those edges move, so its depth changes by that edge's shift.", "The level (+2/0) takes more than one electron at once (negative U), and there the charge +1 lies 0.36 eV higher. No negative state was found to be stable in the gap (though the crossing (0/−1) lies only 0.34 eV inside the conduction band).", "At a charge of +2, its nearest In (at first 2.64 Å away) moves about 0.45 Å outwards, and its 3 nearest Cd (at first 2.65 Å away) move about 0.45 Å outwards. At a charge of 0, its nearest In (at first 2.64 Å away) moves about 0.3 Å inwards, and its 3 nearest Cd (at first 2.65 Å away) move about 0.6 Å inwards.", "At a charge of −2 it or the atoms near it can rearrange, but the best such structure that was found misses being stable by 0.76 eV where it comes nearest: its nearest In (at first 2.64 Å away) moves about 0.55 Å inwards, and its 3 nearest Cd (at first 2.65 Å away) move by 0.5 to 0.8 Å inwards.", "These energies put the crystal 18 meV per atom above its competing phases of other formulas, which is within the functional's error, so it is taken as level with them, which narrows the chemical potentials' range or fixes them.", "At a charge of +1 the defect can capture a hole from the valence-band top, which frees 0.97 eV. The atoms then move, by 9.2 amu^½ Å in mass-weighted distance, and give 0.75 eV to phonons, so the emission peaks at 0.22 eV. Of that relaxation, 0.07 eV is the correction for the cell's size, mostly for the ions' polarisation beyond it. The motion and its forces are only those within the cell. By the forces that set off that motion, the phonons' mean energy is 12 meV, and so the Huang–Rhys factor is 62. That makes the band 0.22 eV wide at half its height in the cold, and 0.47 eV at 300 K. The two states' parabolas cross 0.02 eV up, which is the classical barrier to capture without light. Any error in HSE06's gap passes into these energies. This capture is at the level (+2/+1), 0.97 eV above the valence-band top and 0.39 eV below the conduction-band bottom. That isn't among the levels above, since the state at a charge of +1 misses being stable by 0.36 eV where it comes nearest. In that state, with one unpaired electron and 40% of the atoms' spin on one In, its nearest In (at first 2.64 Å away) moves about 0.25 Å inwards, and its 3 nearest Cd (at first 2.65 Å away) move about 0.25 Å outwards. Stiff modes rule the phonons' mean energy, so the Huang–Rhys factor is a lower bound. By these energies so much of what the capture frees goes to phonons that it would hardly give light, so its peak and width are only for information. In our tests in GaN, this method's emission peaks were 0.15 to 0.9 eV too low.", "The remaining notes are on the crystal's structure and ground state.", "At its size, the gap in r²SCAN+rVV10 is typically 20 to 40% too narrow, by our tests, and can be under half the real one."]}, "run_times": {"this_property": ["Our DFT code, r²SCAN single point, 2 runs (4 atoms): 6 s (108 k-points) and 8 s (392 k-points) on 4 vCPUs (AMD EPYC).", "Our DFT code, r²SCAN single point with band energies, 5 runs (4 atoms): from 7 s (242 k-points, bands at 12 k-points) to 17 s (242 k-points, bands at 150 k-points) on 4 vCPUs (AMD EPYC), summing to 50 s.", "Our DFT code, HSE06 single point with band energies (4 atoms, 196 k-points, bands at 1 k-point): 36 s on 16 vCPUs (AMD EPYC).", "Our DFT code, r²SCAN DFPT Γ-point phonons, permittivity and Born charges with their ground state (4 atoms, 242 k-points, 1,323-point k-mesh for the density and further k-points of its own for the field's response): 41 s on 16 vCPUs (AMD EPYC).", "pydefect, finite-size charge corrections, 19 runs: 2 to 3 s each on 4 vCPUs, summing to 40 s.", "Its runs, timed or not, include those on the perfect crystal, and any on an element, but not those behind its hull of competing phases."]}}